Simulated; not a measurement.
{"subject": "Diffusion of one Ta adatom on TiN(111), with a full layer of F in the places of the next N", "series": ["Adatoms on TiN(111), with a full layer of F in the places of the next N, in which the adatom changes"], "substrate": "The cell has Ti₄₈F₁₂N₃₆O₁₂ and one adatom, in 10.35 × 10.35 Å at 120°, and is 24.9 Å high. The slab was cut from the bulk crystal, with 7 atomic layers, of which 4 are Ti. The lowest 3 are held at the bulk's places. A held layer of O covers its back. Its lattice constants are r²SCAN+rVV10's. The full, ordered layer is an idealised ending. The clean slab was relaxed in each semilocal method, also from one random shake, which found nothing lower by over 0.02 eV.", "method": {"r²SCAN+rVV10": "Plane-wave PAW in the DFT code, with a cutoff of 570 eV (the middle of a smooth one), 3 × 3 k-points centred on Γ, Gaussian smearing of 0.15 eV extrapolated to zero, and a dipole correction. Spin is collinear, with a free moment. Each site and saddle is converged to 0.03 eV/Å on DFT's own forces, and each saddle's DFT curvature along its path is negative or nearly zero, unless a doubt says otherwise. Forces had an SCF tolerance of 1e-6 eV an atom, which is looser than the default. Each energy had the default, and the program's search for lower electronic states.", "rev-vdW-DF2": "Converged in the same way in the same cell, with a cutoff of 510 eV. r²SCAN+rVV10's points didn't give its barriers, so it had a search of its own, from those paths.", "RPBE": "Converged in the same way in the same cell, with a cutoff of 510 eV. r²SCAN+rVV10's points didn't give its barriers, so it had a search of its own, from those paths.", "search": "The learned potential PET-MAD-S v1.6.0 and then PET-OMAD-S v1.0.0, corrected to this case's 175 r²SCAN+rVV10 points, proposed the structures. From 6 unlike places it found 5 sites and traced 46 paths between sites. Exchange with the surface's atoms isn't covered. Every energy here is DFT's, but which sites a saddle joins, and the stability of each point in other directions, rest on that corrected potential. Two uncorrected potentials also relaxed starts on and between the surface's caps. DFT tried 1 proposal of theirs, which gave no site under the lowest until then.", "left_out": "The energies have no zero-point or thermal part, and no spin–orbit coupling. The cell is neutral, and the surface has no defects but those named."}, "known_errors": ["Against 87 measured barriers on flat faces, mostly of metals, r²SCAN+rVV10's median error is 26% (0.08 eV), more often too high than too low, which misses our mark of 20%. Between cases that share an adatom or a substrate and differ by over 0.1 eV, it has the right order in 169 of 186 pairs, with a mean error of 47% of the mean difference. The measurements have errors too, and those of different laboratories sometimes differ severalfold. Only 9 of them aren't on metals (Ge(001), Si(001), TiO2(110), graphene), and there the median error is 31% (0.09 eV), or 26% in PBEsol.", "Against 26 measured adsorption energies of metal atoms, nearly all on metals, r²SCAN+rVV10's median error is 26% (0.53 eV; always guessing the measured median gives 15%), and it binds too strongly in 21. That misses our mark of 10%.", "A harder search from other starts, begun on another potential, was made for 19 random cases of this sort (4 slower ones, on the less symmetric faces above all, had not ended, and may do worse). It changed 1 of 18 barriers by over 0.03 eV (+0.12 eV), and 3 more had a value in only one of the searches. Rearranged structures are only met by chance, and it met one over 0.1 eV below the usual search's lowest in 4 of those cases. In one its lowest site was 0.1 eV (3%) lower.", "Thicker or wider slabs of this sort weren't tried with an adatom."], "meanings": "An adsorption energy is from the clean slab and the free atom, and is negative where the atom binds. A barrier for hopping is the highest saddle on the lowest route that was found from the adatom's lowest site to a copy of it, less that site's energy. A structure counts as rearranged, and not as a site, if an atom of the slab has left its place, or if the adatom lies over 2 Å below where it would touch the slab from above (by covalent radii). The capping F isn't counted in that height, so a site may lie between the caps or under them. At a site no such F has come off the slab.", "doubts": ["Some of these results are doubtful; see the notes after them."], "energies_eV": {"barrier for hopping, in the easiest direction": {"rev-vdW-DF2": 0.06, "RPBE": 0.091}, "adsorption energy": {"rev-vdW-DF2": -0.505, "RPBE": -0.198}, "adsorption energy in the rearranged structure": {"r²SCAN+rVV10": -4.068}}, "not_found": ["r²SCAN+rVV10 has no barrier for hopping in the easiest direction, as it didn't converge on the starting site.", "The adsorption energy isn't given in r²SCAN+rVV10, as its search lost a lower site."], "agreement_between_methods": ["The barrier for hopping spans 0.031 eV among these 2 methods, or 41% of their mean size.", "The adsorption energy spans 0.307 eV among these 2 methods, or 87% of their mean size.", "They agree on the sign of each energy that more than one of them gives."], "sites_and_saddles_in_r²SCAN+rVV10": {"lowest site": {"nearest_neighbours_A": "1 F at 2.20", "height_over_the_clean_slab's_outermost_atom_A": 2.25, "most_displaced_atom_of_the_slab": "Ti, by 0.10 Å", "adatom's_Bader_charge_e": 0.49, "adatom's_Hirshfeld_moment_muB": 4.25, "cell's_moment_muB": 4.54, "change_in_the_work_function_eV": -0.68, "atoms_around_the_adatom_A": "Ta 0.00 0.00 0.00; F -0.02 0.00 -2.20; F 2.57 1.46 -2.20; F 2.57 -1.47 -2.20; F -0.04 2.97 -2.20; F -0.04 -2.98 -2.20; F -2.58 1.50 -2.20; F -2.59 -1.51 -2.20; Ti 0.89 1.57 -3.50; Ti 0.89 -1.58 -3.50; Ti -1.84 -0.01 -3.50"}, "rearranged structure": {"energy_over_the_lowest_site_eV": -3.494, "nearest_neighbours_A": "2 F at 1.87, 1 F at 1.93, 1 Ti at 2.55", "height_over_the_clean_slab's_outermost_atom_A": 1.16, "most_displaced_atom_of_the_slab": "F, by 2.28 Å, with its neighbours 1 Ta at 1.87 Å", "adatom's_Bader_charge_e": 1.46, "adatom's_Hirshfeld_moment_muB": 0.0, "change_in_the_work_function_eV": 0.04, "atoms_around_the_adatom_A": "Ta 0.00 0.00 0.00; F -1.48 -0.88 0.73; F 1.62 -0.56 0.76; F -0.25 1.91 0.01; Ti 0.07 -0.47 -2.51; Ti 0.01 2.33 -2.18; F 1.91 2.58 -1.18; Ti -2.45 1.00 -2.37; Ti 2.59 0.97 -2.37; F -3.46 -0.46 -1.20; N 0.93 1.06 -3.55; Ti -2.43 -1.94 -2.34; N -1.69 -0.47 -3.56; Ti 2.59 -1.89 -2.35; F 1.81 -3.49 -1.19; Ti 0.04 -3.38 -2.36; N 0.95 -1.99 -3.55"}}, "in_the_other_searches": {"rev-vdW-DF2": {"lowest site": {"nearest_neighbours_A": "3 F at 2.30, 1 Ti at 3.10", "size_of_the_adatom's_moment_muB": 3.52}, "saddle of the easiest hop": {"nearest_neighbours_A": "2 F at 2.25, 1 F at 2.52, 1 Ti at 3.56, 1 Ti at 3.62, 1 Ti at 3.63", "size_of_the_adatom's_moment_muB": 3.62}}, "RPBE": {"lowest site": {"nearest_neighbours_A": "2 F at 2.23, 1 F at 3.26, 1 F at 3.37, 1 Ti at 3.52", "size_of_the_adatom's_moment_muB": 3.71}, "saddle of the easiest hop": {"nearest_neighbours_A": "1 F at 2.25, 1 F at 2.33, 1 F at 2.50, 1 Ti at 3.63, 1 Ti at 3.69, 1 Ti at 3.75", "size_of_the_adatom's_moment_muB": 3.67}}}, "clean_surface": {"work_function_eV": {"r²SCAN+rVV10": 4.28, "rev-vdW-DF2": 4.67, "RPBE": 4.54}, "top_layer's_d_band_centre_from_the_Fermi_level_eV": {"r²SCAN+rVV10": {"Ti": 0.63}}}, "free_atom": {"moment_muB": {"r²SCAN+rVV10": 3.0, "rev-vdW-DF2": 3.0, "RPBE": 3.0}}, "notes_on_the_results": {"doubts": ["The search in r²SCAN+rVV10 stopped at its limit of paths or time, with rival routes untraced, so a barrier may be too high, and the direction that is called the easiest is only the easiest that was found.", "RPBE converged on a lower minimum than the one given, which the search's last paths don't include, so it may have missed a lower site.", "The search met a structure in which the atom has gone beneath the surface, or displaced or reacted with its atoms, and which is 3.49 eV lower in r²SCAN+rVV10 and 3.37 eV lower in rev-vdW-DF2. So any barriers are those of a metastable adatom, and the barrier to that structure, which wasn't calculated, may be lower.", "In r²SCAN+rVV10 and rev-vdW-DF2 a path between sites that is lower than the hop leads down into a rearranged structure, on the corrected potential. It wasn't counted as a hop, so the atom may well sink or react before it hops, and no rates are given."]}, "run_times": ["r²SCAN+rVV10 relaxation of a clean slab (108 atoms): 615 s on 16 vCPUs (AMD EPYC).", "search for sites and paths on the learned potential PET-MAD-S v1.6.0 (109 atoms): 203 s on 8 vCPUs (Intel Xeon).", "r²SCAN+rVV10 single points that steer the search in the DFT code, 8 runs (109 atoms): 23 to 73 s each on one H100.", "search for sites and paths on the learned potential PET-OMAD-S v1.0.0, corrected to the DFT points so far, 18 runs (109 atoms): 230 to 14,064 s each on 8 vCPUs (AMD EPYC, Intel Xeon).", "r²SCAN+rVV10 points that settle a minimum, and its search for lower states, in the DFT code, 11 runs (109 atoms): 58 to 248 s each on one H100.", "r²SCAN+rVV10 points that settle a saddle, and its search for lower states, in the DFT code, 8 runs (109 atoms): 153 to 771 s each on one H100.", "search for sites between the caps, on the learned potential PET-MAD-S v1.6.0 (109 atoms): 115 s on 16 vCPUs (AMD EPYC).", "search for sites between the caps, on the learned potential PET-OMAD-S v1.0.0 (109 atoms): 59 s on 16 vCPUs (AMD EPYC).", "r²SCAN+rVV10 single point of a clean slab, with the search for lower states, in the DFT code (108 atoms): 613 s on 16 vCPUs (AMD EPYC).", "r²SCAN+rVV10 states of a free atom in the DFT code (1 atoms): 64 s on 8 vCPUs (AMD EPYC).", "rev-vdW-DF2 relaxation of a clean slab, 2 runs (108 atoms): 41 to 285 s each on 16 vCPUs (AMD EPYC).", "rev-vdW-DF2 single point of a clean slab, with the search for lower states, in the DFT code (108 atoms): 246 s on 16 vCPUs (AMD EPYC).", "rev-vdW-DF2 states of a free atom in the DFT code (1 atoms): 44 s on 8 vCPUs (AMD EPYC).", "rev-vdW-DF2 points that settle a minimum, and its search for lower states, in the DFT code, 5 runs (109 atoms): 50 to 259 s each on one H100.", "search for sites and paths on the learned potential PET-OMat-S v1.0.0, corrected to the DFT points so far (109 atoms): 451 s on 16 vCPUs (AMD EPYC).", "rev-vdW-DF2 single points that steer the search in the DFT code, 3 runs (109 atoms): 20 to 26 s each on one H100.", "search for sites and paths on the learned potential PET-OMat-S v1.0.0, corrected to the DFT points so far, 5 runs (109 atoms): 102 to 350 s each on 8 vCPUs (AMD EPYC).", "rev-vdW-DF2 points that settle a saddle, and its search for lower states, in the DFT code, 5 runs (109 atoms): 60 to 180 s each on one H100.", "RPBE relaxation of a clean slab, 2 runs (108 atoms): 29 to 284 s each on 16 vCPUs (AMD EPYC).", "RPBE single point of a clean slab, with the search for lower states, in the DFT code (108 atoms): 239 s on 16 vCPUs (AMD EPYC).", "RPBE states of a free atom in the DFT code (1 atoms): 22 s on 8 vCPUs (AMD EPYC).", "RPBE points that settle a minimum, and its search for lower states, in the DFT code, 12 runs (109 atoms): 88 to 577 s each on one H100.", "search for sites and paths on the learned potential PET-OMAD-S v1.0.0, corrected to the DFT points so far (109 atoms): 258 s on 16 vCPUs (AMD EPYC).", "RPBE single points that steer the search in the DFT code, 16 runs (109 atoms): 12 to 108 s each on one H100.", "RPBE points that settle a saddle, and its search for lower states, in the DFT code, 10 runs (109 atoms): 50 to 1,175 s each on one H100.", "search for sites and paths on the learned potential PET-MAD-S v1.6.0, corrected to the DFT points so far (109 atoms): 1,069 s on 16 vCPUs (AMD EPYC).", "search for sites and paths on the learned potential PET-MAD-S v1.6.0, corrected to the DFT points so far, 3 runs (109 atoms): 349 to 889 s each on 8 vCPUs (AMD EPYC)."]}